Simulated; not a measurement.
{"material": "amorphous SiO₂/largely crystalline HfO₂ with an oxide layer of 50% Po and 50% Y, at 3.6×10¹⁴ cations/cm²", "family": "thinner and thicker dipole layers between amorphous silica and largely crystalline hafnia", "design": {"dopant": "Y", "codopant": "Po", "share": 50, "cations": 4}, "added_cations_1e14_per_cm2": {"Po": 1.81, "Y": 1.81}, "method": "Learned potentials made this structure. NEP89 quenched the two films, and PET-MAD relaxed them, and then, with every mass set to 25 u, melted the middle of the stack at 5000 K, held it at 3200 K for 4.5 ps, cooled it to 1400 K in 9 ps and then to 100 K, and relaxed it. r²SCAN at 500 eV (PAW, Γ point, dipole correction) then relaxed it for up to 12 steps, towards 0.12 eV/Å. Atoms tagged 0 stayed where the potentials put them, and those tagged 2 moved as one body. The undoped stacks' and crystalline oxides' values were calculated beforehand in the DFT code, with the same PAW files. A threshold shift is the vacuum step of a blank, which is the same stack with a layer of HfO₂, less this stack's. The blank's layer has as many cations as this one. What HSE06 adds to the blank is taken from a blank with eight. No cell was tested for whether bonds still join the silica to the hafnia.", "check_against_measurements": "At this dose the method failed its check. With La, Al and Y, mean shifts from the blank were 0.165 V off, where predicting no shift gives 0.166, though the three came out in the measured order. From the stack with no layer, which wasn't the check's zero, they were 0.05 V off. The measured values were interpolated or scaled from other doses, and the other elements and quantities are unchecked at this one. No measured shift was compared for Po. Measured with Y alone, in other stacks: −0.14 V for 0.1 nm of its oxide, and −0.22 V for 0.7 nm (Zheng et al., IEEE Transactions on Electron Devices, 2022).", "limits": "There is no silicon channel, gate metal or fixed charge, and the layer was put at the interface by hand. The potentials have no explicit long-range electrostatics. PET-MAD's energies favour large dipoles more than r²SCAN's do, so it probably exaggerates differences between layers. The slab's free faces can set its gap. The melt's height is fixed by an assumed volume for each oxide, which the added thickness mostly repeats.", "note": "This is one small glass. Its step scatters from glass to glass by 0.6 to 1.2 V, depending on the layer, so only the mean of many is a prediction. A state's shares are as the DFT code divides it among the atoms, and another division would give other shares.", "zero_of_the_shifts": "The blank only adds HfO₂ to HfO₂, which should shift nothing, yet its vacuum step lies 0.21 ± 0.05 V from that of the stack with no layer, for an unknown cause. So the zero of these shifts is unsure by about that much, and those from the blank were mostly more negative than the measured ones.", "threshold_shift_of_all_cells_V": {"mean": -0.517, "standard_error": 0.073, "cells": 127, "mean_from_the_stack_with_no_layer": -0.297}, "r2SCAN": {"vacuum_step_hafnia_less_silica_eV": -1.146, "slab_gap_eV": 3.88, "highest_filled_state_shares": {"O": 0.93, "Si": 0.02, "Hf": 0.02, "Po": 0.03, "Y": 0.01}, "lowest_empty_state_shares": {"O": 0.44, "Si": 0.01, "Hf": 0.15, "Po": 0.4, "Y": 0.01}, "threshold_shift_V": -0.197, "largest_force_left_eV_per_angstrom": 0.066, "dopants": {"Po": {"effective_coordination_number": 3.39, "oxygen_bond_angstrom": 2.058, "share_of_its_oxygens_on_Si": 0.38, "share_of_its_oxygens_on_Hf": 0.38}, "Y": {"effective_coordination_number": 4.68, "oxygen_bond_angstrom": 2.224, "share_of_its_oxygens_on_Si": 0.55, "share_of_its_oxygens_on_Hf": 0.45}}, "Si_O_Si_bridges": 43, "oxygens_on_one_Si": 10, "O_O_bonds": 0}, "structure_from_the_learned_potentials": {"cell_angstrom": [10.5, 10.5, 28.0], "elements": "O O O O O Si Si O Si Si Si O Si Si O O O Si O Si Si O O Si Si Si O O O O O Si O O O O O O O O Si O O O Si O O O O O O O O Si O O O Si Si O Si Si Si O Si O Si O O O O O Hf O O O Hf O Hf O O O O O O O Hf O O O Hf Hf O O O O Hf O O O O O O Hf Hf O Hf O Hf O O Hf O O Hf Hf O O Hf O Hf O Hf O Hf O Hf O O Hf O Hf O O Hf O O O O O O O Hf Hf Po O Y O O Po O O Y O O", "tags": "10101100000011110010110100110001001100111010000101011100101101001011011021122222121211221221222121211111111222211122211221121112221212122121121111111111111", "positions_angstrom": [[1.03, 9.058, 11.392], [6.463, 9.793, 5.338], [9.281, 7.488, 10.851], [7.145, 3.904, 5.719], [8.029, 5.599, 12.424], [9.258, 0.835, 9.087], [5.062, 9.721, 6.176], [4.737, 3.018, 6.262], [2.286, 0.317, 6.256], [1.471, 7.931, 7.525], [6.609, 5.971, 8.611], [3.157, 4.156, 7.992], [2.848, 5.134, 12.239], [9.892, 8.994, 11.204], [1.475, 8.129, 9.126], [1.147, 2.996, 15.564], [5.326, 6.929, 8.237], [5.747, 4.28, 6.454], [4.387, 4.536, 12.242], [3.699, 2.698, 7.452], [2.156, 9.132, 10.208], [4.497, 0.711, 10.908], [3.79, 0.089, 5.62], [1.005, 4.287, 14.56], [8.681, 3.822, 6.287], [6.807, 9.943, 8.605], [9.637, 10.015, 9.939], [5.447, 9.337, 12.538], [4.597, 8.189, 6.066], [6.177, 4.528, 8.004], [0.676, 4.201, 8.631], [3.482, 1.354, 9.802], [8.748, 3.639, 7.907], [8.982, 10.395, 5.399], [2.896, 6.575, 12.946], [6.98, 6.117, 10.164], [1.889, 9.407, 6.967], [8.011, 6.479, 7.89], [9.682, 2.232, 9.851], [7.629, 0.81, 8.959], [2.175, 4.076, 9.361], [4.516, 2.015, 8.671], [1.362, 5.615, 15.484], [9.978, 0.842, 7.615], [9.97, 1.032, 5.999], [5.452, 10.163, 7.715], [8.366, 7.775, 5.576], [2.475, 2.617, 10.077], [2.732, 6.909, 7.272], [3.665, 8.715, 10.688], [0.962, 0.732, 5.392], [2.425, 9.474, 14.662], [2.41, 0.124, 9.55], [4.974, 9.636, 11.029], [9.45, 2.54, 5.64], [2.49, 1.681, 7.129], [7.267, 10.239, 14.205], [7.912, 9.303, 5.917], [8.886, 10.374, 13.916], [6.236, 9.329, 10.007], [9.066, 6.73, 6.631], [8.432, 6.09, 10.96], [4.341, 6.862, 6.927], [4.889, 5.607, 6.022], [5.689, 10.006, 14.023], [9.337, 5.275, 5.949], [9.719, 3.736, 9.187], [9.176, 9.527, 12.526], [0.046, 7.358, 6.961], [2.335, 5.089, 10.639], [9.245, 4.785, 10.331], [7.828, 9.237, 7.551], [9.624, 9.406, 21.122], [4.125, 5.843, 18.984], [6.849, 2.412, 18.834], [0.237, 0.656, 20.843], [6.956, 7.655, 22.213], [5.804, 2.406, 22.652], [4.365, 2.404, 21.133], [2.996, 9.397, 22.595], [9.315, 9.4, 18.856], [0.552, 5.906, 22.658], [1.963, 4.146, 13.228], [5.805, 5.909, 22.652], [6.865, 5.819, 18.758], [1.256, 0.568, 16.8], [6.957, 4.156, 22.218], [2.995, 5.9, 22.606], [4.111, 2.332, 19.007], [0.238, 4.154, 20.846], [9.622, 2.406, 21.125], [2.568, 7.735, 18.523], [2.959, 0.654, 20.647], [5.485, 4.154, 20.836], [2.996, 2.396, 22.611], [6.47, 7.548, 17.038], [9.623, 5.906, 21.121], [9.198, 0.791, 17.043], [0.553, 2.403, 22.662], [1.576, 2.517, 18.472], [9.389, 2.443, 18.989], [6.341, 0.63, 17.07], [9.755, 9.656, 15.094], [5.419, 2.428, 17.412], [0.053, 6.06, 17.114], [3.823, 0.83, 16.806], [10.384, 9.435, 16.984], [5.486, 7.652, 20.827], [4.368, 5.902, 21.132], [2.962, 7.642, 20.647], [8.244, 2.41, 22.59], [7.927, 7.595, 18.52], [9.996, 4.451, 14.101], [9.586, 4.194, 17.034], [1.705, 7.651, 22.232], [1.703, 4.151, 22.238], [8.212, 4.156, 20.633], [1.266, 7.826, 16.842], [5.364, 5.8, 17.247], [8.212, 0.66, 20.633], [6.953, 0.656, 22.216], [9.402, 5.925, 18.964], [2.598, 0.62, 18.503], [8.244, 9.406, 22.583], [2.819, 4.161, 18.593], [1.587, 5.796, 18.432], [7.877, 0.604, 18.543], [2.96, 4.144, 20.654], [0.554, 9.404, 22.659], [4.369, 9.402, 21.124], [9.161, 1.442, 13.678], [1.705, 0.652, 22.234], [1.492, 9.457, 18.743], [0.24, 7.656, 20.838], [8.059, 4.15, 18.506], [5.805, 9.406, 22.646], [8.244, 5.91, 22.585], [4.043, 9.477, 18.865], [8.214, 7.654, 20.631], [5.138, 9.022, 15.18], [6.802, 9.336, 18.751], [5.483, 0.656, 20.831], [0.021, 2.317, 17.158], [5.38, 9.252, 17.218], [2.801, 0.868, 14.94], [4.029, 4.032, 17.052], [2.917, 7.359, 14.984], [6.58, 4.079, 16.98], [4.767, 0.865, 14.15], [5.776, 5.601, 13.37], [3.905, 7.594, 17.065], [9.236, 7.572, 16.948], [8.524, 3.429, 13.143], [4.816, 5.953, 15.203], [6.584, 3.918, 13.985]]}, "structure_after_r2SCAN": {"cell_angstrom": [10.5, 10.5, 28.0], "elements": "O O O O O Si Si O Si Si Si O Si Si O O O Si O Si Si O O Si Si Si O O O O O Si O O O O O O O O Si O O O Si O O O O O O O O Si O O O Si Si O Si Si Si O Si O Si O O O O O Hf O O O Hf O Hf O O O O O O O Hf O O O Hf Hf O O O O Hf O O O O O O Hf Hf O Hf O Hf O O Hf O O Hf Hf O O Hf O Hf O Hf O Hf O Hf O O Hf O Hf O O Hf O O O O O O O Hf Hf Po O Y O O Po O O Y O O", "tags": "10101100000011110010110100110001001100111010000101011100101101001011011021122222121211221221222121211111111222211122211221121112221212122121121111111111111", "positions_angstrom": [[1.053, 9.073, 11.362], [6.463, 9.793, 5.338], [9.414, 7.445, 10.608], [7.145, 3.904, 5.719], [8.198, 5.786, 12.406], [9.259, 0.826, 9.072], [5.062, 9.721, 6.176], [4.737, 3.018, 6.262], [2.286, 0.317, 6.256], [1.471, 7.931, 7.525], [6.609, 5.971, 8.611], [3.157, 4.156, 7.992], [3.03, 5.16, 12.028], [9.94, 8.942, 11.07], [1.476, 8.137, 9.117], [1.333, 2.97, 15.256], [5.326, 6.929, 8.237], [5.747, 4.28, 6.454], [4.558, 4.596, 11.884], [3.699, 2.698, 7.452], [2.174, 9.141, 10.18], [4.526, 0.686, 10.864], [3.79, 0.089, 5.62], [1.178, 4.248, 14.242], [8.681, 3.822, 6.287], [6.807, 9.943, 8.605], [9.694, 9.992, 9.842], [5.535, 9.282, 12.421], [4.597, 8.189, 6.066], [6.177, 4.528, 8.004], [0.676, 4.201, 8.631], [3.489, 1.364, 9.801], [8.748, 3.639, 7.907], [8.982, 10.395, 5.399], [3.067, 6.594, 12.729], [7.024, 6.097, 10.16], [1.889, 9.407, 6.967], [8.011, 6.479, 7.89], [9.683, 2.217, 9.853], [7.627, 0.809, 8.979], [2.182, 4.079, 9.328], [4.516, 2.015, 8.671], [1.464, 5.603, 15.136], [9.978, 0.842, 7.615], [9.97, 1.032, 5.999], [5.452, 10.163, 7.715], [8.366, 7.775, 5.576], [2.484, 2.634, 10.075], [2.732, 6.909, 7.272], [3.682, 8.703, 10.618], [0.962, 0.732, 5.392], [2.566, 9.534, 14.312], [2.412, 0.141, 9.544], [4.994, 9.609, 10.955], [9.45, 2.54, 5.64], [2.49, 1.681, 7.129], [7.372, 10.219, 14.084], [7.912, 9.303, 5.917], [8.954, 10.348, 13.663], [6.261, 9.271, 9.963], [9.066, 6.73, 6.631], [8.516, 6.123, 10.896], [4.341, 6.862, 6.927], [4.889, 5.607, 6.022], [5.797, 10.032, 13.85], [9.337, 5.275, 5.949], [9.732, 3.709, 9.172], [9.09, 9.379, 12.337], [0.046, 7.358, 6.961], [2.368, 5.169, 10.502], [9.226, 4.7, 10.361], [7.828, 9.237, 7.551], [9.812, 9.396, 20.772], [4.312, 5.808, 18.649], [7.026, 2.424, 18.481], [0.425, 0.646, 20.492], [7.143, 7.646, 21.862], [5.992, 2.396, 22.302], [4.552, 2.394, 20.782], [3.184, 9.388, 22.244], [9.504, 9.402, 18.507], [0.74, 5.897, 22.308], [2.235, 4.101, 13.003], [5.992, 5.9, 22.302], [7.051, 5.815, 18.417], [1.426, 0.571, 16.478], [7.144, 4.147, 21.868], [3.183, 5.891, 22.256], [4.297, 2.339, 18.661], [0.425, 4.144, 20.495], [9.809, 2.396, 20.774], [2.73, 7.721, 18.203], [3.147, 0.645, 20.297], [5.672, 4.144, 20.486], [3.184, 2.387, 22.261], [6.659, 7.553, 16.712], [9.811, 5.896, 20.77], [9.358, 0.8, 16.7], [0.74, 2.394, 22.312], [1.753, 2.519, 18.145], [9.56, 2.437, 18.642], [6.5, 0.613, 16.764], [9.932, 9.69, 14.776], [5.596, 2.428, 17.06], [0.229, 6.061, 16.765], [3.97, 0.867, 16.495], [10.563, 9.433, 16.651], [5.674, 7.642, 20.476], [4.555, 5.892, 20.781], [3.15, 7.632, 20.296], [8.431, 2.4, 22.24], [8.121, 7.592, 18.175], [10.2, 4.306, 13.668], [9.764, 4.192, 16.684], [1.892, 7.642, 21.881], [1.89, 4.141, 21.888], [8.4, 4.146, 20.283], [1.457, 7.829, 16.498], [5.548, 5.798, 16.915], [8.4, 0.65, 20.282], [7.141, 0.647, 21.865], [9.586, 5.928, 18.609], [2.763, 0.629, 18.182], [8.431, 9.397, 22.232], [3.01, 4.152, 18.25], [1.773, 5.782, 18.068], [8.05, 0.611, 18.205], [3.148, 4.134, 20.304], [0.741, 9.394, 22.309], [4.557, 9.393, 20.774], [9.211, 1.386, 13.273], [1.892, 0.642, 21.883], [1.673, 9.451, 18.41], [0.428, 7.647, 20.487], [8.233, 4.151, 18.15], [5.992, 9.396, 22.295], [8.432, 5.9, 22.234], [4.211, 9.474, 18.548], [8.402, 7.644, 20.28], [5.189, 9.046, 14.968], [6.996, 9.331, 18.454], [5.67, 0.646, 20.48], [0.192, 2.312, 16.842], [5.557, 9.238, 16.966], [2.953, 0.904, 14.648], [4.202, 4.022, 16.695], [3.107, 7.442, 14.706], [6.769, 4.08, 16.622], [4.922, 0.915, 13.909], [5.948, 5.579, 13.065], [4.094, 7.56, 16.786], [9.421, 7.579, 16.597], [8.671, 3.379, 12.703], [5.023, 5.956, 14.888], [6.722, 3.84, 13.536]]}, "run_times": ["melt and quench of 2 cells with the learned potential PET-MAD, 64 runs (155 atoms): 2,011 to 4,575 s each on 4 vCPUs (AMD EPYC, Intel Xeon).", "r²SCAN relaxation, 128 runs (155 atoms): 317 to 1,698 s each on 16 vCPUs (AMD EPYC, Intel Xeon).", "HSE06 single point, 4 runs (155 atoms): 602 to 861 s each on 16 vCPUs (AMD EPYC)."]}